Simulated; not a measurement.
{"formula": "Er2Ge2O7", "space_group": "P4_12_12", "property": "Bader charges", "method": {"name": "r²SCAN, with Bader's analysis of the density", "program": "our DFT code", "known_error": "In our tests on ten compounds of lanthanides with 4f in the core, our DFT code's charge on the lanthanide was 0.03 to 0.08 e higher than VASP's, and no other element's differed by more."}, "notes": ["Sites are numbered by element in the order of the structure's list, and are given only where an element's atoms differ by 0.05 e or more.", "A Bader charge is not an oxidation state: in a salt it's usually smaller, and in an alloy it also counts how the atoms share the space.", "Our own script averages the atoms' charges, and gives any maximum of the density on a bond between two like atoms of a non-metal or metalloid to those atoms.", "The remaining notes are on the crystal's structure and ground state.", "A real form can lie above another if it is made at high pressure or temperature. DFT can also misrank two forms, as r²SCAN puts rutile above anatase, and hcp Co above bcc.", "Er is calculated as trivalent, with its 4f electrons held in the core, so their moment and levels are left out. Its PAW file is pslibrary's, regenerated with an added f projector that was set by agreement with VASP.", "The gap in r²SCAN is usually too narrow, but the 4f levels that are left out, above all Pr's and Tb's, can really lie inside a wide gap, and make the real one narrower still."], "structure": {"cell": {"a": 6.754, "c": 12.304}, "sites": [["Er", "8b", 0.1265, 0.3546, 0.1145], ["Ge", "8b", 0.1005, 0.151, 0.6315], ["O", "4a", 0.8041, 0.8041, 0], ["O", "8b", 0.0342, 0.0778, 0.872], ["O", "8b", 0.0645, 0.6623, 0.179], ["O", "8b", 0.1432, 0.3192, 0.2942]], "relaxed_in": "r²SCAN", "starting_structure": "a measured one from the Crystallography Open Database"}, "values": {"mean_charges_e": {"Er": 2.26, "Ge": 2.48, "O": -1.35}, "charges_of_unlike_sites_e": {"O1": -1.32, "O2": -1.35, "O3": -1.38, "O4": -1.35}, "mean_basin_volumes_Å3": {"Er": 12.5, "Ge": 7.9, "O": 14.2}}, "ground_state": {"method": "r²SCAN", "program": "our DFT code", "energy_above_hull_meV_per_atom": 16, "magnetic_order_without_4f_moments": "none"}, "notes_on_the_results": {"notes": ["The remaining notes are on the crystal's structure and ground state.", "The crystal lies 16 meV per atom above another structure of this formula, one built by analogy with a form of Ho₂Ge₂O₇, in space group Fd-3m."]}, "run_times": {"this_property": ["Our DFT code, r²SCAN single point with Bader charges (44 atoms, 64 k-points): 32 s on 16 vCPUs (AMD EPYC)."]}}